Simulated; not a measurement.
{"formula": "Mg4ZrN4", "space_group": "P-1", "property": "point defect", "of": {"defect": "interstitial Zr"}, "method": {"name": "DD-RSH-CAM supercell at one k-point, with the atoms held where r²SCAN left them after a search in PBEsol, and corrected for its size", "program": "VASP 6.6.1, with our DFT code for the band gap and the permittivities, and pydefect 0.10.1 for the correction"}, "notes": ["Charges from +4 to +2 were calculated, in a supercell of 72 atoms whose images lie 10.4 Å apart. There, at one mean-value k-point, away from Γ, VASP relaxed eleven defect structures with PBEsol, and then, with r²SCAN, the best at each charge that the defect held. A relaxation stops, often at its first step in the second functional, once it is predicted to gain under 4 meV more in the first or 8 meV in the second, and that gain is counted. One that runs out of steps may have up to 50 meV left. The size correction (after Kumagai and Oba) uses a static permittivity of 12.3 to 16.7 by axis.", "Where Zr has a partly filled d or f shell, its levels are less sure, since its structures and spins come from semilocal functionals, and a hybrid too can misplace such a shell.", "Each charge's spin was chosen at a k-point that splits degenerate levels, and in PBEsol unless another came close there, so a higher one may be the true one. Only its likeliest places were calculated, so a lower one may have been missed. Only the nearest neighbours are listed, so longer bonds may be left out.", "The remaining notes are on the crystal's structure and ground state.", "The gap in r²SCAN is typically 20 to 30% too narrow, by our tests."], "structure": {"cell": {"a": 5.596, "b": 5.639, "c": 8.385, "alpha": 70.53, "beta": 81.18, "gamma": 67.37}, "sites": [["Mg", "2i", 0.2175, 0.3341, 0.2824], ["Mg", "2i", 0.2402, 0.5535, 0.9287], ["Mg", "2i", 0.2445, 0.9963, 0.0808], ["Mg", "2i", 0.2572, 0.7359, 0.5003], ["Zr", "2i", 0.2306, 0.1092, 0.7172], ["N", "2i", 0.0056, 0.0846, 0.3043], ["N", "2i", 0.0219, 0.3168, 0.8826], ["N", "2i", 0.3465, 0.3388, 0.4947], ["N", "2i", 0.4952, 0.8009, 0.8993]], "relaxed_in": "r²SCAN", "starting_structure": "a calculated one from the Materials Project"}, "values": {"host_band_gap_eV": 2.85, "stable_charges": null, "transition_levels": [{"charges": "+4/+3", "above_valence_band_eV": 1.93, "below_conduction_band_eV": 0.92}, {"charges": "+3/+2", "above_valence_band_eV": 2.3, "below_conduction_band_eV": 0.55}, {"charges": "+2/+1", "above_valence_band_eV": null, "below_conduction_band_eV": null}, {"charges": "+1/0", "above_valence_band_eV": null, "below_conduction_band_eV": null}]}, "ground_state": {"method": "r²SCAN", "program": "our DFT code", "energy_above_hull_meV_per_atom": 115, "magnetic_order": "none"}, "notes_on_the_results": {"notes": ["VASP then ran DD-RSH-CAM on three of the defect's structures and on the perfect cell, with the atoms held. Those are the states that were stable in r²SCAN or might become so, with any other spin that lay lowest in PBEsol but that neither of the two could hold, and the hybrid hasn't tested any other charge. The valence-band top is the perfect cell's highest level, moved by r²SCAN's step from its k-point to the true top, and the gap of 2.9 eV is DD-RSH-CAM's by our DFT code. DD-RSH-CAM's share of exact exchange falls from 100% at short range to 18% at long range, which is the inverse of the crystal's electronic permittivity, and is half way between at 0.4 Å. Where a band edge is made of d levels whose shell isn't full, DD-RSH-CAM's gap can be far too wide: by 1 to 3 eV in the monoxides from MnO to NiO (Liu et al., 2020, J. Phys.: Condens. Matter 32, 015502). In our tests it is 0.7 eV too wide in TiO₂, whose shell is empty, and in LiCoO₂, whose cobalt has no moment, it is 6.5 eV where HSE06 gives 4.2.", "As the Fermi level rises through the gap, the defect's charge seems to go from +4 to +3, then +2, then +1, then 0. (+4/+3) lies 1.93 eV above the valence-band top and 0.92 eV below the conduction-band bottom. (+3/+2) lies 2.30 eV above the valence-band top and 0.55 eV below the conduction-band bottom. (+2/+1) isn't settled: at a charge of +1, a further electron may well be held like the one before it, but this method can't show by how much. (+1/0) isn't settled: at a charge of +1, a further electron may well be held like the one before it, but this method can't show by how much. It isn't known whether the defect can turn negative.", "Counting from the valence-band top, the study from r²SCAN's energies, in HSE06's gap of 2.4 eV, has (+4/+3) at 1.59 eV; (+3/+2) at 1.98 eV; (+2/+1) not settled; (+1/0) not settled. That puts (+4/+3) 0.82 eV and (+3/+2) 0.43 eV below HSE06's conduction-band bottom. Not all of that study's levels are settled.", "At a charge of +4, it has 4 N at 2.03 to 2.22 Å, and one Mg atom has moved 1.3 Å away from it. At a charge of +3, with one unpaired electron and 48% of the atoms' spin on one Zr, it has 4 N at 2.06 to 2.31 Å, and one Mg atom has moved 1.3 Å away from it. At a charge of +2, with two unpaired electrons, it has 4 N at 2.05 to 2.22 Å, and one Mg atom has moved 1.4 Å away from it."], "on_the_method": {"known_error": "This sort of defect wasn't checked systematically, but donors' levels deeper than 0.1 eV were 0.4 eV from measured ones on average, and anion vacancies' 0.2 eV."}}, "run_times": {"this_property": ["Our DFT code, r²SCAN DFPT permittivity and Born charges with their ground state (18 atoms, 75 k-points, further k-points of its own for the field's response): 48 s on 16 vCPUs (AMD EPYC).", "Our DFT code, RPA@r²SCAN dielectric matrix at one q-point with its ground state (18 atoms, 4 k-points, 960 empty bands, 150 eV screening cutoff): 29 s on 16 vCPUs (AMD EPYC).", "Our DFT code, DD-RSH-CAM single point (18 atoms, 48 k-points): 2.0 min on 16 vCPUs (AMD EPYC).", "Our DFT code, DD-RSH-CAM's screened stand-in single point with band energies (18 atoms, 48 k-points, bands at 2 k-points): 92 s on 16 vCPUs (AMD EPYC).", "Our DFT code, r²SCAN single point (18 atoms, 48 k-points): 8 s on 4 vCPUs (AMD EPYC 9R45).", "Our DFT code, HSE06 single point with band energies (18 atoms, 48 k-points, bands at 2 k-points): 1.9 min on 16 vCPUs (AMD EPYC).", "Our DFT code, r²SCAN single point with band energies (18 atoms, 90 k-points, bands at 4 k-points): 8 s on 16 vCPUs (AMD EPYC).", "Our DFT code, r²SCAN DFPT Γ-point phonons, permittivity and Born charges with their ground state (18 atoms, 75 k-points, further k-points of its own for the field's response): 71 s on 16 vCPUs (AMD EPYC).", "pydefect, finite-size charge corrections, 17 runs: 2 to 3 s each on 4 vCPUs, summing to 39 s.", "Its runs, timed or not, include those on the perfect crystal, and the semilocal search for the defect's structures."]}}